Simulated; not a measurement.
{"formula": "CeNiSn", "space_group": "Pnma", "property": "a calculation that gave no result", "of": {"calculation": "magnetocrystalline anisotropy", "settings": {"functional": "r2SCAN", "self-consistent": false}}, "method": {"name": "magnetocrystalline anisotropy, for the crystal as relaxed in r²SCAN", "program": "dft"}, "notes": ["The remaining notes are on the crystal's structure and ground state.", "A real form can lie above another if it is made at high pressure or temperature. DFT can also misrank two forms, as r²SCAN puts rutile above anatase, and hcp Co above bcc.", "r²SCAN leaves the 4f electron of trivalent Ce at the Fermi level, which can make an insulator a metal. A partly filled 4f shell has several states in r²SCAN, and a calculation can end in one that is up to 0.1 eV per atom above the lowest.", "r²SCAN can give a metal moments that are too large, or that the real one lacks, and can choose the wrong order."], "caution": "The crystal's structure or ground state is in some doubt; see the notes after the results.", "structure": {"cell": {"a": 7.575, "b": 4.642, "c": 7.377}, "sites": [["Ce", "4c", 0.0264, 0.25, 0.1935], ["Ni", "4c", 0.312, 0.25, 0.9258], ["Sn", "4c", 0.1809, 0.25, 0.5973]], "relaxed_in": "r²SCAN", "starting_structure": "a measured one from the Crystallography Open Database"}, "ground_state": {"method": "r²SCAN", "program": "dft", "energy_above_hull_meV_per_atom": 27, "magnetic_order": "antiferromagnetic", "kind_of_order_is_decided_in_this_method": false}, "notes_on_the_results": {"notes": ["The anisotropy is not settled, since the spins' response to spin–orbit coupling could not be solved.", "The remaining notes are on the crystal's structure and ground state.", "The crystal lies 27 meV per atom above another structure of this formula, one built by analogy with a form of ThNiSn, in space group F-43m.", "The magnetic order is undecided, since the lowest states are too close to rank with confidence."]}, "run_times": {"this_calculation": ["r²SCAN single point with force-theorem magnetic anisotropy, stopped by an error (24 atoms, 96 k-points, spin-polarised): 5.7 min on 16 vCPUs (AMD EPYC)."]}}